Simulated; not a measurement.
{"formula": "LuFe2O4", "space_group": "R-3m", "property": "relaxed structure and ground state", "method": {"name": "optB88-vdW", "program": "VASP 6.6.1", "in_general": "The crystal is relaxed with density functional theory in VASP, a plane-wave PAW code, using optB88-vdW, a nonlocal van der Waals functional, with spin. DFT starts from a learned potential's guess (PET-MAD or PET-OMat) where that lies near the starting structure, and from the starting structure too where the guess goes far. A few collinear magnetic orders are tried wherever a moment survives, and the relaxation keeps the starting symmetry unless such an order lowers it. All this is at 0 K, for perfectly ordered crystals, without zero-point energy, spin–orbit coupling or a Hubbard U. VASP gives the energies, forces and stresses, and our own optimiser moves the atoms and the cell, with the stress corrected for the finite cutoff.", "caveats": ["This functional's exchange is a GGA's, which makes a magnetic insulator's gap far too narrow, or closes it. In our test rev-vdW-DF2 gave NiCl₂ 1.0 eV, where HSE06 gave 4.2.", "The ground state's runs didn't search the filling of the open d or f shell, so a state of lower energy, perhaps with a gap, may have been missed."]}, "notes": ["This functional's exchange is a GGA's, which makes a magnetic insulator's gap far too narrow, or closes it. In our test rev-vdW-DF2 gave NiCl₂ 1.0 eV, where HSE06 gave 4.2."], "caution": "Some of these results are doubtful; see the notes after them.", "structure": {"cell": {"a": 3.415, "c": 25.249}, "sites": [["Lu", "3a", 0, 0, 0], ["Fe", "6c", 0, 0, 0.213], ["O", "6c", 0, 0, 0.127], ["O", "6c", 0, 0, 0.2914]], "relaxed_in": "optB88-vdW", "starting_structure": "a calculated one from the Materials Project", "before_relaxation": {"space_group": "R-3m", "cell": {"a": 3.471, "c": 25.368}, "sites": [["Lu", "3a", 0, 0, 0], ["Fe", "6c", 0, 0, 0.2143], ["O", "6c", 0, 0, 0.1284], ["O", "6c", 0, 0, 0.293]]}}, "values": {"volume_Å3_per_atom": 12.15, "density_g_per_cm3": 6.85, "formation_energy_eV_per_atom": -2.238, "band_gap_eV": 0.0, "magnetic_order": "antiferromagnetic", "net_spin_moment_μB_per_formula_unit": 0.0, "largest_atomic_spin_moment_μB": 3.34}, "notes_on_the_results": {"notes": ["Relaxed LuFe₂O₄: space group R-3m, 7 atoms in the primitive cell, 12.15 Å³ per atom, 6.85 g/cm³", "Neighbours: Lu has 6 O at 2.24 Å [LuO₆ octahedron, angles 81 to 99°]. Fe has 5 O (4 at 1.98 and 1 at 2.17 Å) [FeO₅ trigonal bipyramid]. O1 has 4 Fe (3 at 1.98 and 1 at 2.17 Å). O2 has 1 Fe at 1.98 Å and 3 Lu at 2.24 Å. The shortest Fe–Fe distance is 3.06 Å, Lu–Lu 3.42 Å and Lu–Fe 3.62 Å.", "Formation energy: −2.238 eV per atom, from hcp Lu (space group P6_3/mmc), ferromagnetic bcc Fe (space group Im-3m) and O₂ molecules.", "Magnetism: undecided, since the states that were compared may fill their orbitals differently. The results here are for the one that ends lowest, which is antiferromagnetic, with no net moment. Spins are opposed in 1/3 of the Fe–Fe pairs at 3.06 Å and in 2/3 at 3.42 Å. The spins form alternating (012) layers, 2.9 Å apart. The moments within atomic spheres, whose radii are about 0.4 of each atom's shortest bond and so grow with it, are Fe ±3.34, O1 ±0.13, O2 ±0.09 μB.", "This is the lowest state found from 11 collinear starts. On the structure relaxed from parallel spins, rougher runs with fewer k-points give the states these energies in meV per Fe, by the share of Fe–Fe pairs that are opposed: 1/3 at 3.07 Å, 2/3 at 4.62 Å and 2/3 at 6.34 Å, −129; 1/3 at 3.07 Å, 2/3 at 4.62 Å and 1/3 at 6.34 Å, −129; this order (1/3 at 3.07 Å, all at 4.62 Å and 1/3 at 6.34 Å), −127; 1/3 at 3.07 Å, all at 4.62 Å and 2/3 at 6.34 Å, −126; parallel, 0; all at 3.07 Å, all at 4.62 Å and all at 6.34 Å, +29. With each relaxed and with the full k-points, this state lies 156 meV per Fe below parallel spins. The order that is lowest in the list has no final run to set against this one, so the pattern of the opposed spins is in doubt. The list leaves out further states, from −87 up.", "This order drops a symmetry axis through the Fe ions, whose partly filled d level can then take a filling of its orbitals that parallel spins may have missed. So its difference from parallel spins may not be a coupling of the spins and isn't counted as one, and the order is in doubt.", "This order strains the crystal by up to 0.9% and shifts atoms by up to 0.09 Å, which is averaged out in the structure above. Before that averaging, Fe has 5 O at 1.96 to 2.18 Å.", "Band gap (optB88-vdW): none, as the valence and conduction bands overlap, by at least 0.14 eV. The density of states at the Fermi level, averaged over about 0.1 eV, is 0.23 per eV per atom."], "on_the_method": {"caveats": ["The order that is lowest in the list has no final run to set against this one, so the pattern of the opposed spins is in doubt.", "This order drops a symmetry axis through the Fe ions, whose partly filled d level can then take a filling of its orbitals that parallel spins may have missed. So its difference from parallel spins may not be a coupling of the spins and isn't counted as one, and the order is in doubt."]}}, "run_times": {"this_calculation": ["VASP, optB88-vdW single point, 14 runs: from 41 s (7 atoms, 200 k-points, light settings) to 23 min (14 atoms, 400 k-points, spin-polarised) on 16 vCPUs, summing to 52 min.", "VASP, optB88-vdW single point, 3 runs (28 atoms, spin-polarised): from 6.4 min (64 k-points, light settings) to 39 min (200 k-points) on 32 vCPUs, summing to 55 min.", "The learned potential PET-OMat, finite-difference Hessian to precondition DFT's relaxation, 3 runs: from 7 s (7 atoms) to 9 s (28 atoms) on 4 vCPUs (Intel Xeon), summing to 24 s.", "VASP, optB88-vdW relaxation, 2 runs (spin-polarised, 5 steps): 6.8 min (7 atoms, 338 k-points) and 38 min (14 atoms, 120 k-points) on 16 vCPUs.", "VASP, optB88-vdW relaxation (28 atoms, 30 k-points, spin-polarised, 5 steps): 29 min on 32 vCPUs (Intel Xeon).", "VASP, optB88-vdW single point with band energies (14 atoms, 400 k-points, bands at 846 k-points, spin-polarised): 1.8 h on 16 vCPUs (Intel Xeon).", "Together these used 100 vCPU-hours."]}}